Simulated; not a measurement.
{"material": "amorphous Si₅₃Y₃₀La₁₇ oxide", "nominal_atomic_percent": {"La": 6.15, "O": 63.83, "Si": 19.17, "Y": 10.85}, "how_its_cells_were_made": "The learned potential PET-MAD-S 1.6 cooled 6 melts of about 100 atoms (starting temperature 3700 to 4200 K) at 81 to 92 K/ps, with its pressure corrected to DFT's, to 45% of their starting temperature, and then to 300 K in a few ps. VASP, in r²SCAN+rVV10 without spin, then relaxed each glass's atoms and volume at 0 K. Springs kept the hot anions from pairing. So fast a quench leaves more disorder than a real glass has, and the composition may really crystallise or unmix.", "cell": "Number 1 of 6. One cell's values scatter about the glass's.", "atoms_in_the_cell": {"La": 6, "O": 62, "Si": 19, "Y": 10}, "structure": {"method": "A learned potential's quench, last relaxed in r²SCAN+rVV10 by our DFT code.", "cubic_cell_side_angstrom": 10.997, "positions_angstrom": {"La": [[0.64, 10.02, 2.72], [7.49, 8.28, 7.34], [2.99, 8.23, 10.82], [9.77, 5.16, 9.04], [0.08, 3.21, 4.55], [6.99, 2.43, 5.82]], "O": [[1.49, 1.12, 9.96], [10.45, 1.03, 3.37], [7.31, 8.68, 2.15], [2.42, 8.1, 2.39], [2.16, 4.23, 5.25], [5.81, 0.69, 0.05], [2.92, 10.25, 3.82], [6.12, 0.62, 4.52], [0.05, 5.59, 3.18], [10.37, 2.77, 9.51], [1.05, 8.15, 5.24], [4.15, 4.54, 3.71], [8.12, 1.56, 10.11], [2.23, 6.86, 7.21], [6.01, 3.26, 10.35], [9.94, 9.27, 4.2], [2.67, 0.65, 7.25], [10.35, 0.63, 0.82], [9.2, 2.71, 1.85], [4.5, 2.7, 5.82], [6.95, 8.27, 5.13], [0.64, 8.95, 0.4], [5.41, 8.18, 0.45], [3.29, 4.43, 8.11], [8.13, 0.19, 2.16], [8.75, 3.37, 4.34], [1.48, 3.53, 2.48], [3.11, 9.22, 6.64], [5.81, 6.36, 2.45], [7.78, 5.93, 8.08], [0.02, 10.23, 6.41], [1.85, 1.11, 1.69], [9.67, 7.98, 6.62], [8.7, 0.47, 5.81], [3.88, 2.37, 9.29], [5.57, 6.75, 7.08], [4.96, 8.69, 3.07], [9.92, 7.3, 1.48], [6.71, 3.32, 2.66], [3.4, 7.14, 4.89], [1.77, 9.5, 8.95], [5.78, 4.16, 8.06], [0.76, 4.69, 7.86], [9.21, 9.28, 10.71], [2.96, 2.08, 4.01], [5.59, 10.33, 6.84], [8.44, 2.94, 7.77], [6.13, 1.23, 8.52], [6.69, 4.91, 5.75], [6.73, 9.73, 9.15], [10.46, 4.87, 0.57], [10.37, 7.16, 9.79], [2.82, 5.8, 1.17], [1.89, 3.73, 10.48], [2.16, 6.18, 9.65], [4.29, 4.89, 10.4], [8.57, 5.19, 2.36], [9.69, 0.55, 8.26], [4.13, 10.33, 9.03], [3.53, 10.05, 1.22], [0.06, 1.88, 6.48], [3.86, 2.64, 1.51]], "Si": [[10.24, 8.07, 0.09], [5.93, 7.88, 1.95], [9.43, 1.09, 2.09], [4.66, 3.79, 9.18], [9.1, 2.0, 8.86], [2.11, 5.54, 8.08], [5.66, 10.66, 8.38], [2.68, 5.06, 10.75], [10.58, 8.83, 5.64], [2.57, 2.33, 2.44], [3.51, 9.29, 2.68], [10.06, 5.72, 1.9], [2.48, 7.86, 5.99], [6.46, 5.41, 7.29], [10.1, 0.57, 6.6], [2.82, 10.2, 7.94], [3.53, 3.49, 4.81], [6.49, 1.76, 10.05], [8.24, 3.68, 2.84]], "Y": [[4.18, 0.37, 5.34], [0.03, 10.56, 9.89], [5.6, 6.64, 4.77], [0.3, 2.75, 0.55], [5.23, 4.36, 1.59], [2.21, 5.92, 3.3], [1.8, 2.52, 8.29], [3.5, 0.97, 0.01], [7.65, 10.07, 4.1], [7.24, 9.96, 0.36]]}}, "density": {"method": "The volume that VASP's r²SCAN+rVV10 gave after the learned potential's quench.", "known_error": "It was 4% from the measured density (root mean square) in 45 oxide glasses and dense films.", "g_per_cm3": 4.06}, "thermal_conductivity": {"method": "Calculated by the harmonic theory of Allen and Feldman, in r²SCAN+rVV10 without spin, by our plane-wave PAW DFT code. That relaxed the cell's atoms again at its volume, to 0.003 eV/Å, and found its force constants by perturbation theory, at 500 eV and Γ. They were interpolated to 4×4×4 wavevectors, with the long-ranged forces of the Born charges. A mode's diffusivity sums its couplings to the others by the heat flux, and we gave that sum's delta function a Gaussian's standard deviation of 1.3 meV, which is four spacings of the lower half of the modes. The modes have Bose–Einstein statistics, and the structure is frozen at every temperature. Anharmonicity, the long free paths of sound waves, any electrons' heat and a film's interfaces are left out.", "known_error": "It usually reads low, and it failed its check on films. For about 55 bulk oxide glasses at room temperature, it gave a median 0.8 of the measured value, and 0.65 to 1.1 for eight in ten. About a quarter of those were measured as diffusivities, which we multiplied by our own heat capacities. For 19 oxide and nitride films the median was 0.8 too, but that range was 0.5 to 1.6, and it predicted the changes between one laboratory's films no better than assuming none. In–Zn and In–Ga–Zn oxides read 0.45 to 0.75, and no oxide of Hf or Zr could be checked. Other temperatures are nearly unchecked, and the cold values can be much lower still, as Si₃N₄'s was at 100 K.", "at_300_k_w_per_m_k": 0.653, "along_x_y_and_z_at_300_k_w_per_m_k": [0.656, 0.714, 0.589], "by_temperature_w_per_m_k": {"100 K": 0.35, "150 K": 0.47, "200 K": 0.553, "250 K": 0.611, "300 K": 0.653, "400 K": 0.709, "500 K": 0.743, "600 K": 0.765}}, "dielectric_response": {"method": "Perturbation theory in r²SCAN+rVV10 by our DFT code, on a shifted 2×2×2 mesh, with the ions' part from the harmonic modes at Γ. One soft mode can dominate that part in a cell.", "known_error": "These weren't themselves checked against measurements. In 356 oxide cells both constants were a median 2% above those of a method in VASP, whose static constant erred by about 25% against measured oxides. That one was 1.6 to 1.8 times too high for five of nine films with much La or Zr, and only 0.4 to 0.6 of the four highest measured constants, those of Nb₂O₅, SrTa₂O₆, LaLuO₃ and a bismuth borate.", "electronic_dielectric_constant": 3.06, "static_dielectric_constant": 10.5, "mean_born_charges_e": {"La": 3.97, "O": -1.95, "Si": 3.16, "Y": 3.69}}, "run_times": ["r²SCAN+rVV10 relaxation, perturbation theory with a field and Allen–Feldman sums in our DFT code (97 atoms): 550 s on 16 vCPUs (AMD EPYC)."]}